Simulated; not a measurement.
{"formula": "DyBi2O4Cl", "space_group": "P4/mmm", "property": "relaxed structure and formation energy", "method": {"name": "r²SCAN", "program": "our DFT code", "known_error": "On compounds of trivalent lanthanides with 4f in the core in our tests, it missed measured volumes by 1.5% and five formation enthalpies by 0.1 eV per atom on average. Its competing phases and elements may have used one too. Put on one zero, their energies agreed within 0.13 meV per atom in nine of ten, but about one magnetic run in fifty ended in another state."}, "notes": ["A learned potential took the relaxation's first steps, and DFT finished it. No distortion of lower symmetry was looked for, except any that an order of spins or orbitals brings, so the crystal may be unstable against one.", "The values with spin–orbit coupling rest on a further run, with no atom moved. All the others leave it out. In our tests on four compounds of Pb, formation energies lay 0.12 eV per atom below measured enthalpies on average without the coupling, and 0.03 below with it.", "The hull is built from a list of measured and predicted phases of these elements, in the same method. Most of those were relaxed by a learned potential and then loosely by DFT, which in a few left the potential's cell as it was.", "Our list of phases has no other structure of this formula, so none was compared.", "Dy is calculated as trivalent, with its 4f electrons held in the core, so their moment and levels are left out. Its PAW file is pslibrary's, regenerated with an added f projector that was set by agreement with VASP.", "The gap in r²SCAN is typically 20 to 30% too narrow, by our tests.", "With spin–orbit coupling a gap in r²SCAN is usually too narrow, so it needn't be nearer the real one than the gap without.", "Its values with spin–orbit coupling are our DFT code's without it, plus the changes that VASP finds in r²SCAN, since our DFT code can't add it with our PAW files that hold 4f electrons in the core."], "values": {"formation_energy_eV_per_atom": -2.249, "energy_above_hull_meV_per_atom": 0, "band_gap_eV": 1.88, "gap_is_direct": false, "least_direct_gap_eV": 2.14, "density_g_per_cm3": 8.45, "volume_Å3_per_atom": 16.7, "magnetic_order_without_4f_moments": "none", "formation_energy_with_spin_orbit_eV_per_atom": -2.157, "band_gap_with_spin_orbit_eV": 1.72, "least_direct_gap_with_spin_orbit_eV": 1.99, "dimensions_of_bonding": 3, "is_polar": false, "nearest_neighbours_Å": {"Bi–O": 2.23, "Dy–O": 2.37, "Bi–Cl": 3.38}, "neighbours": {"Dy": "8 O at 2.37 Å [DyO₈ cube]", "Bi": "4 O at 2.23 Å and 4 Cl at 3.38 Å", "O": "2 Bi at 2.23 Å and 2 Dy at 2.37 Å", "Cl": "8 Bi at 3.38 Å"}, "shortest_distances_of_other_pairs_Å": {"Dy–Bi": 3.69, "Dy–Dy": 3.86, "Bi–Bi": 3.86}, "lowest_mixture_of_other_formulas": [{"formula": "Bi4O5Cl2", "space_group": "P2_1", "share_of_atoms": 0.688, "formation_energy_eV_per_atom": -1.378, "structure_is_by_analogy": true}, {"formula": "Dy2O3", "space_group": "Ia-3", "share_of_atoms": 0.312, "formation_energy_eV_per_atom": -3.904, "structure_is_from": "the Materials Project"}], "energy_above_that_mixture_meV_per_atom": -82}, "measured": ["Measured at an unlisted temperature: a = 3.855 Å and c = 8.893 Å (Schmidt et al., Zeitschrift für anorganische und allgemeine Chemie 626, 125, 2000; COD 1526497). The relaxed volume is 1.1% larger. In the measured cell, the relaxed fractional coordinates put every atom within 0.05 Å of its measured place.", "Measured: volume 16.52 Å³/atom (diffraction)."], "structure": {"cell": {"a": 3.858, "c": 8.976}, "sites": [["Dy", "1a", 0, 0, 0], ["Bi", "2h", 0.5, 0.5, 0.2771], ["O", "4i", 0, 0.5, 0.1534], ["Cl", "1b", 0, 0, 0.5]], "relaxed_in": "r²SCAN", "before_relaxation": {"source": "a measured one from the Crystallography Open Database", "space_group": "P4/mmm", "cell": {"a": 3.855, "c": 8.893}, "sites": [["Dy", "1a", 0, 0, 0], ["Bi", "2h", 0.5, 0.5, 0.2813], ["O", "4i", 0, 0.5, 0.158], ["Cl", "1b", 0, 0, 0.5]]}}, "notes_on_the_results": {"notes": ["The formation energy is relative to hcp Dy (with weak ferromagnetic 5d moments in r²SCAN; another order or stacking of that metal may lie slightly lower), rhombohedral Bi, O₂ molecules and Cl₂ molecules.", "The relaxed crystal is itself among the listed phases, one from the Materials Project, and the Materials Project or the COD lists a sample in its space group.", "Formation energies here have false steps from one lanthanide to the next. In our tests against measurement, and relative to La₂O₃, the sesquioxides in plain r²SCAN are bound too weakly by 0.4 eV for each Pr, 0.25 for Nd and 0.1 for Sm, and too strongly for Tb to Tm. The steps are smaller in alloys. The energy above the hull mostly cancels these steps. These calculations overstate the lanthanides' contraction. In our r²SCAN tests against measured cells, insulators' volumes were typically 2% too large with Pr or Nd and 1 to 2% too small with Dy to Tm, against 0.5% too large with Y, La or Lu.", "No moments survive from a start with parallel spins.", "The band gap is indirect, from R to Γ. The least direct gap lies at Γ.", "In VASP's r²SCAN, the gap with spin–orbit coupling is 1.70 eV, against 1.86 eV without it. Its band edges weren't searched for again with spin–orbit coupling, so its gap with that may be too wide."]}, "run_times": {"relaxation_and_ground_state": ["Our DFT code, r²SCAN single point (8 atoms, 72 k-points, spin-polarised): 6 s on 4 vCPUs (AMD EPYC).", "Our DFT code, r²SCAN relaxation, 2 runs (8 atoms): 7 s (72 k-points, 6 steps) and 10 s (294 k-points, 2 steps) on 4 vCPUs (AMD EPYC).", "Our DFT code, r²SCAN single point with band energies, 3 runs (8 atoms, 72 k-points): from 4 s (bands at 7 k-points) to 6 s (bands at 14 k-points) on 4 vCPUs (AMD EPYC), summing to 16 s."]}}